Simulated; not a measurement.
{"formula": "Y3RhO6", "space_group": "R-3", "property": "electronic permittivity and Born charges", "method": {"name": "HSE06 perturbation theory, with the ions held, on the structure from r²SCAN", "program": "dft", "known_error": "In our tests of HSE06 on 19 crystals without moments, the electronic permittivity was typically 2% from the measured one, and at worst 35% too low."}, "notes": ["The indices and the reflectance, at normal incidence, hold well below the gap and above the vibrations, and the polarisability is by Clausius and Mossotti's relation. A single permittivity is a mean over directions, and the single index and the reflectance follow from the mean electronic permittivity. The principal indices are listed lowest first, and the birefringence is their spread.", "Tensors have x along a and y in the plane of a and b, and a Born tensor is that of the atom at its site's listed position, with a row for each direction of the field. An element's sites are numbered in the structure's order.", "The structure's stability wasn't tested in HSE06.", "The remaining notes are on the crystal's structure and ground state.", "In our tests on compounds of Rh, Ir, Pd, Pt or Au with oxygen or a halogen, the gap in r²SCAN was typically 30 to 50% narrower than HSE06's, which may itself be too wide."], "values": {"electronic_permittivity": 4.18, "refractive_index": 2.04, "principal_refractive_indices": [2.003, 2.064, 2.064], "birefringence": 0.062, "reflectance_below_the_gap": 0.118, "electronic_polarisability_Å3_per_formula_unit": 16.8, "electronic_permittivity_tensor": [[4.26, 0, 0], [0, 4.26, 0], [0, 0, 4.01]], "born_charges_e": [{"site": "Y", "mean": 3.8, "tensor": [[3.8, -0.04, -0.05], [0, 3.94, -0.05], [-0.33, 0.14, 3.66]]}, {"site": "Rh1", "mean": 2.12, "tensor": [[2.02, 0, 0], [0, 2.02, 0], [0, 0, 2.32]]}, {"site": "Rh2", "mean": 2.55, "tensor": [[3.07, 0.12, 0], [-0.12, 3.07, 0], [0, 0, 1.51]]}, {"site": "O1", "mean": -2.28, "tensor": [[-2.27, 0.25, -0.29], [0.22, -2.79, 0.51], [-0.3, 0.66, -1.8]]}, {"site": "O2", "mean": -2.29, "tensor": [[-1.88, 0.18, -0.16], [0.21, -2.5, 0.63], [0.02, 0.45, -2.5]]}]}, "structure": {"cell": {"a": 9.46, "c": 10.572}, "sites": [["Y", "18f", 0.0439, 0.2668, 0.1982], ["Rh", "3a", 0, 0, 0], ["Rh", "3b", 0, 0, 0.5], ["O", "18f", 0.0291, 0.1885, 0.885], ["O", "18f", 0.0296, 0.207, 0.4025]], "relaxed_in": "r²SCAN", "starting_structure": "a calculated one from the Alexandria database"}, "ground_state": {"method": "r²SCAN", "program": "dft", "energy_above_hull_meV_per_atom": 32, "magnetic_order": "none"}, "run_times": {"this_property": ["HSE06 single point (20 atoms, 3×3×3 k-mesh): 18 s on 16 vCPUs (Intel Xeon).", "HSE06 DFPT permittivity and Born charges with their ground state (20 atoms, 3×3×3 k-mesh, further k-points of its own for the field's response): 36 s on 32 vCPUs (AMD EPYC).", "Together these used 24 vCPU-minutes."]}}